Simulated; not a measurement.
{"title": "Electromigration: the electrons' wind on Si as it jumps into a vacancy of TiSi2 (C49)", "method": "Plane-wave PAW DFT, at 570 eV with a Fermi–Dirac smearing of 0.1 eV and no spin–orbit coupling, in a cell of 120 sites at the cold lattice. r²SCAN relaxed this named jump's ends, from shaken starts, and its path, by a nudged elastic band of five images that also tried three routes to the side, and searched its start and top for lower electronic states. Other routes through the crystal weren't searched here. On a spline through that band, and with no further relaxation, 7 images (half of them by symmetry) gave self-consistent Hamiltonians on 4×4×4 k-points, which the program projected on s, p and d orbitals on 2×2×2. The highest energy is that of a parabola through the top three. The wind is from our own script, and not from that program. It sets each Hamiltonian into the infinite crystal, solves for the scattered waves at the Fermi level (broadened by 0.06 eV) to all orders, fills them as a current would with one relaxation time for all, and sums their work on the atom and its yielding neighbours. Between images it interpolates the Hamiltonians by a cubic, and takes more points of that wherever the force peaks. PBEsol, RPBE and LAK take the same path, scaled to each one's own volume of the crystal, and start from the same spin state. This is a jump in the bulk, whereas atoms in a thin line mostly move along its boundaries and faces. LAK's energies aren't given.", "our tests": "From cells of 64 sites to ones of 108 or 125, r²SCAN's K changed by 1 to 11% for the own atoms of Al, Cu and Mo, by 9 µΩ·cm (over half of a value near zero) for Rh's, and by 40% for Ni in NiAl. From about 100 sites to twice as many, it changed by 7% for that jump and by 4% for one of Al in CuAl2. Twice as many images changed it by 2% or less for Mn in Cu and Nb in Al3Nb, by 3 and 12 µΩ·cm (17% and nearly all, of values near zero) for Ir in IrAl and Rh in RhSi, and by 6 to 48% for Co in Cu, Rh, Ir, W and Co2Si, whose electronic state seems to switch on the way. A band of 11 images changed it by at most 5% in five crooked jumps, and twice the broadening raised Mo's by 11%. On unrelaxed jumps in PBEsol, a rough second route through the program's own linear response gave the force at the top within about 15% in Cu and Al and 35% in Mo. The single relaxation time is untested, and matters most where electrons and holes nearly cancel.", "lab check": "This method missed its lab check. Against 14 firmly measured effective charges times resistivities, nearly all in noble or simple metals, the main method had the wrong sign in 1 (sodium, whose cold cell distorted), and erred by a factor of 1.7 on average, with a wrong sign counted as tenfold. Against 14 less certain ones it had the wrong sign in 4, and the factor was 3.3. In transition metals its sign was wrong in 3 of 4. Most measurements include the direct force, and laboratories differ severalfold. We found none for Ru, Mo, Rh, Ir, W or a compound.", "host": {"formula": "TiSi2", "structure": "C49", "space group": "Cmcm (63)", "a, b and c in r²SCAN, Å": [3.528, 13.514, 3.565]}, "jump": {"sites": "from the Si site 4c (number 1) to another", "length, Å": 2.38, "in units of a, b and c": [0.0, 0.12, 0.5], "its path, in r²SCAN": "With its copies this jump leads only along chains. By itself it then carries matter only that way, so K along the jump needn't be that of the drift."}, "result": {"about": "K is the current's work over the whole jump, divided by the jump's length, the charge e and the current density. It's negative where the atom is pushed along the electrons' flow, towards the anode, and K over the metal's resistivity is the wind's part of this jump's effective charge Z*. The field's direct force isn't in it. An element's measured Z* combines all the jumps that carry it through the crystal, and a solute's also has the flow of vacancies around it.", "the wind's coefficient K, in µΩ·cm, for a current along the jump": {"r²SCAN": 42, "PBEsol": 37, "RPBE": 44, "LAK": 40}, "K with the Fermi level 0.05 eV lower and higher, in r²SCAN": [22, 57], "direction": "As calculated, with the current along the jump, the wind pushes it against the electrons' flow in each method, and their range is 17% of their mean. K's real sign may be the opposite, since this method often had the wrong sign against the few, uncertain measurements in transition metals. This record's doubts may reach the sign too.", "K for other currents, over the jump's length in their direction, in r²SCAN": {"along b": 27, "along c": 54}, "the size of its mean force at 10 MA/cm², in r²SCAN, eV/µm": 0.042, "the highest energy over the start, with no current, eV": {"r²SCAN": 0.27, "PBEsol": 0.27, "RPBE": 0.25}, "rates": {"about": "The common logarithm of (kT/h) exp(−E/kT), per second, for this jump once the vacancy is there, with the highest energy as E. The prefactor is assumed, so it may be a power of ten or two off. In our tests, larger cells changed such barriers by up to 7%, or by up to about 2.5 powers of ten at 105 °C.", "105 °C": {"r²SCAN": 9.3, "PBEsol": 9.3, "RPBE": 9.6}, "400 °C": {"r²SCAN": 11.1, "PBEsol": 11.1, "RPBE": 11.3}}}, "along the path, in r²SCAN": {"the atom's progress along the jump at each image, Å": [0.34, 0.62, 0.9, 1.19, 1.48, 1.76, 2.04], "energy at each image, eV": [0.0, 0.08, 0.21, 0.27, 0.21, 0.08, 0.0], "K in each stretch between images, µΩ·cm": [21, 65, 92, 92, 65, 21], "its nearest atoms in r²SCAN, Å": {"at the start": ["1 Si at 2.34", "2 Ti at 2.56", "2 Ti at 2.63", "2 Ti at 2.78"], "at the top": ["4 Ti at 2.49", "2 Si at 2.60"]}, "the whole defect's resistivity, µΩ·cm per at.%": {"by our script, with Ziman's formula, along the jump": {"at the start": 61.4, "at the middle image": 59.0}, "at the start, as a mean over directions": {"by that formula": 57.9, "by the program's own solver, in r²SCAN": 43.4}}}, "doubts": ["Some of these results are doubtful; see the notes after them."], "series": ["The electrons' wind on the host atoms in conductors for wiring"], "structures, in r²SCAN": {"crystal": {"primitive vectors, Å": [[3.5275, 0.0, 0.0], [0.0, 0.0, 3.5654], [1.7638, -6.7569, 0.0]], "atoms, Å": ["Ti 1.7638 -5.3624 2.6741", "Ti 3.5275 -1.3945 0.8914", "Si 1.7638 -0.7882 2.6741", "Si 3.5275 -5.9687 0.8914", "Si 3.5275 -3.374 2.6741", "Si 1.7638 -3.3829 0.8914"], "supercell, in primitive vectors": [[-3, -2, 1], [-3, 2, 1], [-2, -2, -1]]}, "the jump's two sites, Å": [[1.7638, -0.7882, 2.6741], [1.7638, 0.7882, 4.4568]], "the atom and its nearest at the start, from its first site": ["Si 0 0.281 0.208", "Si 0.001 1.546 -1.762", "Ti -1.803 -0.622 1.783", "Ti 1.802 -0.622 1.784", "Ti 1.796 2.18 -0.038", "Ti -1.795 2.18 -0.038", "Ti 1.749 -0.594 -1.763", "Ti -1.749 -0.594 -1.763", "Si 0 0.281 3.358", "Si 0 -2.575 1.784", "Si -1.757 -2.574 0.007", "Si 1.756 -2.574 0.007", "Si 0 -2.583 -1.764", "Si 3.535 0.004 -0.006", "Si -3.535 0.003 -0.005", "Si 0 -0.003 -3.559", "Si 0 4.13 0.02", "Si 3.483 1.572 1.783", "Si -3.483 1.572 1.784", "Si 3.536 1.588 -1.786", "Si -3.536 1.588 -1.786"], "the atom and its nearest at the top, from its first site": ["Si 0 0.788 0.891", "Ti 1.829 2.206 -0.027", "Ti -1.829 -0.629 1.81", "Ti -1.829 2.206 -0.027", "Ti 1.829 -0.629 1.81", "Si 0 1.391 -1.639", "Si 0 0.185 3.421", "Si 0 4.153 0.007", "Si 0 -2.576 1.776", "Ti -1.784 2.173 3.57", "Ti 1.784 2.173 3.571", "Ti -1.784 -0.597 -1.788", "Ti 1.784 -0.597 -1.787", "Si -3.525 1.573 1.786", "Si 3.525 0.004 -0.004", "Si 3.525 1.573 1.786", "Si -3.525 0.003 -0.003", "Si -1.75 4.128 1.775", "Si 1.751 4.128 1.776", "Si -1.751 -2.552 0.007", "Si 1.75 -2.552 0.007"]}, "notes_on_the_results": {"doubts": ["Our script's resistivity of the defect at rest is 33% above that of the program's own solver, so its models or its single relaxation time may not suit this case."]}, "run_times": ["r²SCAN relaxation of the perfect crystal (6 atoms): 19 s on 8 vCPUs (AMD EPYC).", "r²SCAN relaxations and nudged elastic band in the DFT code (119 atoms): 2,340 s on 16 vCPUs (AMD EPYC).", "r²SCAN single points along a jump, with their models in local orbitals, in the DFT code (119 atoms): 852 s on 32 vCPUs (AMD EPYC).", "PBEsol stresses of the perfect crystal, for its volume, in the DFT code (6 atoms): 44 s on 8 vCPUs (AMD EPYC).", "PBEsol single points along a jump, with their models in local orbitals, in the DFT code (119 atoms): 1,409 s on 32 vCPUs (AMD EPYC 9755).", "RPBE stresses of the perfect crystal, for its volume, in the DFT code (6 atoms): 44 s on 8 vCPUs (AMD EPYC).", "RPBE single points along a jump, with their models in local orbitals, in the DFT code (119 atoms): 1,580 s on 32 vCPUs (AMD EPYC 9755).", "LAK stresses of the perfect crystal, for its volume, in the DFT code (6 atoms): 48 s on 8 vCPUs (AMD EPYC).", "LAK single points along a jump, with their models in local orbitals, in the DFT code (119 atoms): 704 s on 32 vCPUs (AMD EPYC).", "r²SCAN residual resistivity in the DFT code (119 atoms): 358 s on 16 vCPUs (AMD EPYC)."]}